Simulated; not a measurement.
{"formula": "Dy7Ir2Te2", "space_group": "Imm2", "property": "Mössbauer parameters", "of": {"nucleus": "193Ir"}, "method": {"name": "r²SCAN", "program": "our DFT code", "known_error": "These runs use's own PAW data, which differ from the ground state's."}, "notes": ["Spin–orbit coupling is left out, which can move the gradients at and beside Ir and Te. In our tests it moved some heavy elements' by next to nothing, and Bi's in Bi₂Se₃ by over half.", "The remaining notes are on the crystal's structure and ground state.", "Dy is calculated as trivalent, with its 4f electrons held in the core, so their moment and levels are left out. Its PAW file is pslibrary's, regenerated with an added f projector that was set by agreement with VASP.", "The ground state's values with spin–orbit coupling are our DFT code's without it, plus the changes that VASP finds in r²SCAN, since our DFT code can't add it with our PAW files that hold 4f electrons in the core."], "structure": {"cell": {"a": 3.947, "b": 15.701, "c": 9.436}, "sites": [["Dy", "2a", 0, 0, 0], ["Dy", "4d", 0, 0.131, 0.4147], ["Dy", "4d", 0, 0.3148, 0.625], ["Dy", "4d", 0, 0.3536, 0.2682], ["Ir", "4d", 0, 0.2394, 0.9271], ["Te", "2a", 0, 0, 0.6627], ["Te", "2b", 0, 0.5, 0.7605]], "relaxed_in": "r²SCAN", "starting_structure": "a calculated one from the Materials Project"}, "values": {"sites": {"Ir": {"isomer_shift_mm_per_s": 2.45, "quadrupole_splitting_mm_per_s": 4.17, "Vzz_1e21_V_per_m2": 26.1, "asymmetry": 0.48, "Vzz_axis": "along a"}}}, "ground_state": {"method": "r²SCAN", "program": "our DFT code", "energy_above_hull_meV_per_atom": null, "magnetic_order_without_4f_moments": "none"}, "notes_on_the_results": {"notes": ["The parameters are for atoms at rest. Velocities are for the γ ray of 73 keV. The splitting has the sign of eQVzz, for the ground level's tabulated quadrupole moment Q of +751 mb (Stone, IAEA, INDC(NDS)-0833, 2021).", "By Löwdin's projections in our DFT code, Ir's d orbitals hold 8.09 electrons, and dxy + dx²−y² − (dxz + dyz)/2 − dz² is +0.01, with z along the axis of Vzz. These counts move charge from anions to cations, so they compare only between sites with like neighbours, and to about 0.03 electron. A positive imbalance makes Vzz more positive, but uneven p orbitals, which aren't counted, often outweigh it.", "The isomer shift is against Ir metal, from the density at the nucleus by a straight line that is fitted to the measured shifts of 7 sites. So few sites make the known error itself unsure, and five of them are complex ions, which we calculated in salts of our own choice. Any hyperfine field from the 4f moments of Dy is left out.", "The remaining notes are on the crystal's structure and ground state.", "We don't give the energy above the hull, which is in doubt."]}, "run_times": {"this_property": ["Our DFT code, r²SCAN single point with electric field gradients (11 atoms, 640 k-points): 2.7 min on 4 vCPUs (Intel Xeon).", "Our DFT code, r²SCAN single point with electric field gradients on a coarser k-mesh as a check (11 atoms, 320 k-points): 90 s on 4 vCPUs (Intel Xeon).", "Our DFT code, r²SCAN single point (11 atoms, 320 k-points): 81 s on 4 vCPUs (AMD EPYC).", "Together these used 22 vCPU-minutes."]}}